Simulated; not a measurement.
{"formula": "Rb3CoAg2H9", "space_group": "R-3m", "property": "relaxed structure and formation energy", "method": {"name": "r²SCAN", "program": "dft", "known_error": "On magnetic metals in our tests, it missed measured formation enthalpies by 0.08 eV per atom and volumes by 2% on average. Its competing phases and elements may have used any of our builds. Put on one zero, their energies agreed within 0.13 meV per atom in nine of ten, but about one magnetic run in fifty ended in another state."}, "notes": ["A learned potential took the relaxation's first steps, and DFT finished it. No distortion of lower symmetry was looked for, except any that an order of spins or orbitals brings, so the crystal may be unstable against one.", "The hull is built from a list of measured and predicted phases of these elements, in the same method. Most of those were relaxed by a learned potential and then loosely by DFT, which in a few left the potential's cell as it was.", "In our tests the cohesive energies of 22 transition metals missed by 0.4 eV per atom on average, and a compound carries its elements' errors in proportion.", "The states at the Fermi level are averaged over about 0.1 eV.", "The formation energy leaves out zero-point energy, which matters with so much hydrogen.", "A label such as Rb1 counts that element's sites, in the structure's order.", "Our list of phases has no other structure of this formula, so none was compared."], "caution": "Some of these results are doubtful; see the notes after them.", "values": {"formation_energy_eV_per_atom": -0.099, "energy_above_hull_meV_per_atom": 83, "cohesive_energy_eV_per_atom": 2.35, "band_gap_eV": 0.0, "states_at_fermi_level_per_eV_per_atom": 0.19, "unenhanced_sommerfeld_coefficient_mJ_per_K2_per_mol_of_atoms": 0.45, "density_g_per_cm3": 4.2, "volume_Å3_per_atom": 14.23, "magnetic_order": "ferromagnetic", "kind_of_order_is_decided_in_this_method": true, "net_moment_μB_per_formula_unit": 0.97, "dimensions_of_bonding": 3, "is_polar": false, "nearest_neighbours_Å": {"Co–H": 1.56, "Ag–H": 1.94, "Rb–H": 2.86}, "neighbours": {"Rb1": "12 H (6 at 2.93 and 6 at 3.41 Å) [RbH₁₂ cuboctahedron]", "Rb2": "12 H (3 at 2.86, 6 at 2.97 and 3 at 3.06 Å) [distorted RbH₁₂ anticuboctahedron]", "Co": "6 H at 1.56 Å and 2 Ag at 2.63 Å (Ag–Co–Ag 180°) [CoH₆ octahedron]", "Ag": "6 H (3 at 1.94 and 3 at 2.15 Å) and 1 Co at 2.63 Å [AgH₆ octahedron, uneven bonds, angles 62 to 98°]", "H1": "2 Ag at 1.94 Å (180° apart) and 4 Rb (2 at 2.93 and 2 at 3.06 Å)", "H2": "1 Co at 1.56 Å, 1 Ag at 2.15 Å and 4 Rb (1 at 2.86, 2 at 2.97 and 1 at 3.41 Å)"}, "shortest_distances_of_other_pairs_Å": {"Rb–Ag": 3.49, "Rb–Co": 3.54, "Ag–Ag": 3.89, "Rb–Rb": 3.97}, "lowest_mixture_of_other_formulas": [{"formula": "Rb3CoH6", "space_group": "Fm-3m", "share_of_atoms": 0.667, "formation_energy_eV_per_atom": -0.272, "structure_is_from": "Alexandria"}, {"formula": "H2", "share_of_atoms": 0.2}, {"formula": "Ag", "share_of_atoms": 0.133}], "energy_above_that_mixture_meV_per_atom": 83}, "structure": {"cell": {"a": 5.869, "c": 21.473}, "sites": [["Rb", "3a", 0, 0, 0], ["Rb", "6c", 0, 0, 0.2149], ["Co", "3b", 0, 0, 0.5], ["Ag", "6c", 0, 0, 0.3776], ["H", "9e", 0.5, 0, 0], ["H", "18h", 0.1259, 0.8741, 0.5418]], "relaxed_in": "r²SCAN", "before_relaxation": {"source": "a calculated one, made by putting other elements into a structure from the Materials Project or the Crystallography Open Database and relaxing it with the learned potential PET-OMat", "space_group": "R-3m", "cell": {"a": 5.958, "c": 21.631}, "sites": [["Rb", "3a", 0, 0, 0], ["Rb", "6c", 0, 0, 0.2146], ["Co", "3b", 0, 0, 0.5], ["Ag", "6c", 0, 0, 0.3758], ["H", "9e", 0.5, 0, 0], ["H", "18h", 0.1235, 0.8765, 0.5412]]}}, "notes_on_the_results": {"notes": ["Through its 6 H, Co shares faces with 2 Ag. Through its 6 H, Ag shares a face with 1 Co, and corners with 3 Ag (Ag–H–Ag 180°). That count leaves out Rb.", "The formation energy is relative to bcc Rb, ferromagnetic fcc Co (lower in r²SCAN than its usual form), fcc Ag and H₂ molecules.", "DFT often gives a metal weak moments that the real one lacks, so this one's may not be real.", "It has no gap, as the valence and conduction bands overlap, by at least 0.25 eV."]}, "run_times": {"relaxation_and_ground_state": ["The learned potential PET-OMat, first guess at the structure, which DFT may not use (15 atoms): 9 s on 4 vCPUs (AMD EPYC).", "r²SCAN single point, 4 runs (15 atoms): from 11 s (196 k-points, light settings) to 22 s (196 k-points, spin-polarised, light settings) on 4 vCPUs (Intel Xeon), summing to 66 s.", "r²SCAN single point, 6 runs: from 9 s (30 atoms, 98 k-points, spin-polarised, light settings) to 42 s (30 atoms, 100 k-points, spin-polarised, light settings) on 16 vCPUs (Intel Xeon), summing to 1.8 min.", "r²SCAN relaxation, 2 runs (15 atoms, 196 k-points, 6 steps): 11 s and 21 s (spin-polarised) on 16 vCPUs (Intel Xeon).", "r²SCAN single point with band energies, 4 runs (15 atoms, 500 k-points, spin-polarised): from 17 s (bands at 6 k-points) to 27 s (bands at 435 k-points) on 16 vCPUs (Intel Xeon), summing to 89 s.", "Together these used 65 vCPU-minutes."]}}